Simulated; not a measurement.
{"title": "A matched pair for the selective deposition of HfO₂: Hf(NMe₂)₄, with BuPO₃H₂ as the inhibitor, on oxidised TiN and on HfO₂", "precursor": "Hf(NMe₂)₄ [tetrakis(dimethylamido)hafnium]", "inhibitor": "BuPO₃H₂ [butylphosphonic acid]", "co-reactant": "H₂O [water]", "series": ["Selective deposition: Hf(NMe₂)₄ [tetrakis(dimethylamido)hafnium], after BuPO₃H₂ [butylphosphonic acid], on two surfaces. The first is each member in turn, and the second is amorphous HfO₂ with 6.7 OH per nm²", "Selective deposition: Hf(NMe₂)₄ [tetrakis(dimethylamido)hafnium], after each inhibitor, on two surfaces. The first is TiN(111), with a full layer of O in the places of the next N, and H on one O in three, and the second is amorphous HfO₂ with 6.7 OH per nm²"], "method": "Plane-wave PAW DFT, on periodic slabs. Learned potentials quenched any glass and proposed the poses and paths, and r²SCAN+rVV10 refined the lowest, so it gives the structures, bond lengths and charges. The other functionals' energies are single points on those structures, with hybrids only where the slab has a gap. A lower pose or path may exist, and only a few sorts of first reaction were searched. On a layer those were up to three sorts at what is left of the surface, and one attack on the inhibitor.", "known_errors": "Such calculations failed our test of whether they predict a measured selectivity. A kinetic rule, which we fixed beforehand, turned their energies into a call of growth on one surface, on the other, or with no selectivity. It was right for 22 of 50 published cases (44%), where always saying “no selectivity” is right for 25. Of the 25 selective cases it got 6 and had 3 backwards, and it called 9 of the other 25 selective. Where all the functionals agreed it was right for 19 of 38. On 24 further cases it got 11, as does that same guess. This tests the slabs, the energies and that rule together, and says nothing of any one energy's accuracy. The simpler comparisons of rates that are given here weren't tested themselves, and neither they nor the methods' agreement should be read as a forecast of whether or where a film grows. Each surface is one small, ideal patch, which is taken to stay as it is. A rate is that of the most reactive site that was found, however scarce, so a face with few such sites can seem as reactive as one with many. Steps, grain boundaries, dirt, later reactions, the precursor's decomposition in the gas and the growth of nuclei are left out, so a ratio of first steps' rates isn't a film's selectivity. This method's transition states missed our check against measurements: r²SCAN+rVV10 put 18 of 19, mostly of small molecules on silicon and metals, lower against the gas than experiments do, and was off by 0.38 eV on average (76% of their mean size, or 3.7 decades in a rate at 250 °C), and rev-vdW-DF2 by 0.30 eV (59%). A second check judged r²SCAN+rVV10's mean errors by pass marks that we fixed beforehand. Its measurements are mostly of small molecules, and its desorptions mostly of weakly bound ones, near 200 K. The 55 free-energy barriers to desorption from metals were 22% off, mostly too high, which passes, but is no better than guessing one value for all (rev-vdW-DF2 was 30% off, mostly too low, and misses). Without Au and Ag r²SCAN+rVV10's error is 32%, which would miss. The 31 on bare oxides and graphite were 18% off, which passes (rev-vdW-DF2 was 29% off, and misses). The 20 prefactors of desorption were 1.5 decades off, mostly too high, which only just passes, but is no better than guessing one value for all. The 16 free-energy barriers to a first reaction on metals were 26% off, mostly too low, which misses (rev-vdW-DF2 was 26% off, mostly too low, and misses). The 14 free-energy barriers to a layer's decomposition on metals were 51% off, mostly too high, which misses, and is no better than guessing one value for all (rev-vdW-DF2 was 50% off, and misses). The worst was four times too high, in a perfect layer that left its fragments no free site, and 3 more layers gave no value. The 10 chances that a precursor reacts at a collision were 4.2 decades off, too high in 8, which misses, and is no better than guessing one value for all (rev-vdW-DF2 was 4.0 decades off, too high in 8, and misses). About half of those references are our estimates from the dose that saturates a face, whereas the calculation is for its best site. The 12 chances that H₂ or CH₄ reacts at a collision with a metal were 1.6 decades off, too high in 12, which passes (rev-vdW-DF2 was 1.0 decades off, too high in 10, and passes). The 43 full layers' densities were 27% off, which misses. On metals the outcome was right for 42 of 43 molecules that react on heating, and 18 of 27 that leave whole, which misses. Another 5 of its slowest cases hadn't ended. No rate was checked for a precursor of Mo, Ru or Hf, on a native oxide, or for any precursor on a layer. Our oxidised TiN ends in a closed, ordered layer, in which each O is bonded to three Ti, with no terminal OH or open Ti. In r²SCAN+rVV10 at 250 °C, eight inhibitors reacted 3 to 26 decades more slowly on it than on our amorphous TiO₂, so a real, disordered oxide on TiN may be far more reactive.", "definitions": "Energies are electronic ones, in eV, with no zero-point term. A binding energy, a top and a reaction energy count from the surface and the molecule apart, and are negative where they lie lower. A reaction's top is its highest saddle, or what stands in for one, and its products may lie higher still. Its barrier is that top above the whole molecule's bound state, as it's given. No barrier was searched between that state and the gas or a path's start, so the desorption barrier is taken as the binding's size. A reaction's values are those of the site where its path was followed, and its product may lie lower at another. A table of the fastest reaction's rates takes each method's own fastest at each temperature. But on a layer each reaction's way in from the gas was followed too, and gives the top where it's the harder step. A layer's loss counts from the intact layer, with any co-reactant apart. It's that of one of the better-held molecules, so a weaker one may go sooner, and the last ones later. A method that has no value for it is given r²SCAN+rVV10's in the fates. Those and the uptakes are a freshly dosed layer's, before any co-reactant. A star marks what is bound to the surface, and ·H a molecule or ligand that has taken up a hydrogen.", "rates": {"about": "Rates are by transition-state theory, from each named method's energies on r²SCAN+rVV10's structures, with a value for each temperature. The spread is the range of the methods' logarithms. rev-vdW-DF2 and optB88-vdW are close kin, so their agreement shows little. Gases are ideal, with their translation, rigid rotation, symmetry number and spin. Calculated vibrations are r²SCAN+rVV10's harmonic ones, of the whole molecule and of the surface's light atoms that it engages. A small imaginary one counts as real, and any under 50 cm⁻¹ is raised to that. Estimated vibrations come from a rule of ours, which turns a gas's rigid motions into soft vibrations and is fitted to calculated ones, so their prefactors are only typical ones. On 919 calculated states, most of them outside that fit, it misses the free energy's thermal part by 12% on average (about 13-fold in a rate at 280 °C), and by far more with bulky ligands, so it's shifted to match a like calculated state where there is one. For a bulky precursor that is bonded or reacting on an insulator's layer, that shift instead comes from fits of ours to how tightly its structure is held, made on about 4,000 calculated states. With each face left out in turn, they miss those states' thermal part by 5% on average (about threefold in a rate at 250 °C). They're less sure in the most crowded states, and at a top that is no saddle. Every site is taken to cover 0.2 nm², to match the calculated one, to ignore its neighbours and to trap each molecule that strikes it while it's empty. Desorption follows from that by detailed balance. “At once” marks a constant over kT/h, about 10¹³ s⁻¹, where this theory fails and no spread is given. A reaction's rate is how fast an unreacted site is converted for good, if that were its only reaction. A product can fall back until its by-product leaves, or until a further step uses it up, which is assumed to take a second. Only the time that a site spends unreacted is counted, so a rate can exceed that step's. A reaction with no barrier, whose product lies below the bound molecule, is taken straight from the gas, with no wait as that molecule, so its rate is an upper limit. A layer's group that leaves as a molecule counts as lost only once it's in the gas. The rate includes the wait for a molecule, so it can't exceed the collisions, and methods that all reach that limit may still differ on the barrier. Tunnelling, other conformers and a weakly bound molecule's free gliding are left out, so the spread isn't the whole error. These are single steps on an ideal face, and not rates of growth.", "celsius": [150, 250, 350], "pressures_Pa": {"precursor": 10, "inhibitor": 100, "co-reactant": 100}}, "surfaces": {"oxidised TiN": {"is": "TiN(111), with a full layer of O in the places of the next N, and H on one O in three", "note": "The full, ordered layer is an idealised ending.", "work_function_eV": {"r²SCAN+rVV10": 3.53}}, "HfO₂": {"is": "amorphous HfO₂ with 6.7 OH per nm²", "note": "This is one patch of 1.2 nm² of one glass, whose sites differ from each other and from other patches'.", "slab's_band_edges_from_the_vacuum_eV": {"r²SCAN+rVV10": {"highest_filled": -5.69, "lowest_empty": -1.4}, "HSE06-D3(BJ)": {"highest_filled": -6.39, "lowest_empty": -1.07}}}}, "precursor_on_the_clean_surfaces": {"oxidised TiN": {"cell": "0.93 nm², 112 atoms before the gas, 3×3 k-points and 540 eV", "doubts": ["Some of these results are doubtful; see the notes after them."], "whole_molecule": {"held_by": "no bond or hydrogen bond, going by distances", "shortest_distances_Å": {"its H to the face's H": 2.07}, "bader_charge_of_the_bound_molecule_e": 0.02, "binding_energy_eV": {"r²SCAN+rVV10": -0.66, "rev-vdW-DF2": -0.55, "optB88-vdW": -0.79, "spread": "0.24 eV (36%)"}, "vibrations": "calculated", "desorption": {"log10_rate_constant_per_second": {"r²SCAN+rVV10": [11.6, 12.9, "at once"], "rev-vdW-DF2": ["at once", "at once", "at once"], "optB88-vdW": [10.1, 11.7, 12.7]}}}, "fastest_reaction_by_r²SCAN+rVV10_at_250_C": {"equation": "O–H* + Hf(NMe₂)₄ → O–Hf(NMe₂)₃* + HNMe₂, with further changes of bonds", "doubts": ["Some of these results are doubtful; see the notes after them."], "sort": "exchange of its NMe₂ with the face's O–H", "desorption_barrier_of_the_by_product_eV": "The products lie under 0.1 eV higher apart than where the path ended, which may be a strained state.", "vibrations": "calculated", "notes_on_the_results": {"doubts": ["No barrier was found on the path to its product, so its rate is an upper limit.", "Bonds other than its own changed too, and the energies include that.", "On its path the molecule comes near its periodic image, so the values include that contact."]}}, "notes_on_the_results": {"doubts": ["The search for poses also met a reacted state (Hf(NMe₂)₄ → HfC₈H₂₄N₄(H₂)*, with what it took from the face in brackets) at about -3.7 eV in r²SCAN+rVV10, below the bound molecule and every product on the surface that is given. No path to it is given, so the molecule may be held more firmly than these values and rates suggest."]}}, "HfO₂": {"cell": "1.19 nm², 105 atoms before the gas, 1×1 k-points and 540 eV", "doubts": ["Some of these results are doubtful; see the notes after them."], "whole_molecule": {"held_by": "1 bond between its Hf and the face's O, 1 bond between its N and the face's Hf and 1 hydrogen bond between its N and the face's H", "shortest_distances_Å": {"its Hf to the face's O": 2.13, "its N to the face's Hf": 2.33, "its N to the face's H": 1.88}, "its_most_stretched_bond": "Hf–N, by 11%", "bader_charge_of_the_bound_molecule_e": 0.07, "binding_energy_eV": {"r²SCAN+rVV10": -2.19, "rev-vdW-DF2": -1.83, "optB88-vdW": -2.14, "HSE06-D3(BJ)": -2.18, "ωB97M-V": -2.24, "spread": "0.41 eV (19%)"}, "vibrations": "calculated", "desorption": {"log10_rate_constant_per_second": {"r²SCAN+rVV10": [-2.5, 2.2, 5.5], "rev-vdW-DF2": [1.7, 5.7, 8.3], "optB88-vdW": [-1.9, 2.7, 5.9], "HSE06-D3(BJ)": [-2.4, 2.3, 5.5], "ωB97M-V": [-3.2, 1.7, 5.0], "spread": [4.9, 4.0, 3.3]}}}, "fastest_reaction_by_r²SCAN+rVV10_at_250_C": {"equation": "O–H* + Hf(NMe₂)₄ → O–Hf(NMe₂)₃* + HNMe₂", "doubts": ["Some of these results are doubtful; see the notes after them."], "sort": "exchange of its NMe₂ with the face's O–H", "lengths_at_its_top_Å": {"O–H, parting": 1.1, "H–N, forming": 1.5, "Hf–O, forming": 2.56}, "desorption_barrier_of_the_by_product_eV": {"r²SCAN+rVV10": 1.08, "rev-vdW-DF2": 0.94, "optB88-vdW": 1.08, "HSE06-D3(BJ)": 0.92, "ωB97M-V": 1.17, "spread": "0.25 eV (23%)"}, "vibrations": "calculated and estimated", "notes_on_the_results": {"doubts": ["Another proposed path, which might be lower, came to nothing in DFT."]}}, "other_reactions": [{"equation": "Hf(NMe₂)₄ → HfC₈H₂₄N₄(H)*, with what it took from the face in brackets", "no_result": "DFT followed it, but its top, its product or its rate was unsound, so its values are left out. As calculated it wasn't clearly faster than those that are given, though it might be."}, {"equation": "Hf(NMe₂)₄ → Hf(NMe₂)₃* + NMe₂*", "no_result": "DFT followed it, but its top, its product or its rate was unsound, so its values are left out. As calculated it wasn't clearly faster than those that are given, though it might be."}], "notes_on_the_results": {"doubts": ["The face has rearranged under the bound molecule, in that 1 of its Hf–O bonds parted. The binding includes that, and no barrier to it was searched for."]}}}, "inhibitor_on_the_clean_surfaces": {"oxidised TiN": {"cell": "0.93 nm², 112 atoms before the gas, 3×3 k-points and 540 eV", "whole_molecule": {"held_by": "1 hydrogen bond between its O and the face's H and 2 hydrogen bonds between its H and the face's O", "shortest_distances_Å": {"its O to the face's H": 1.42, "its H to the face's O": 1.58}, "its_most_stretched_bond": "O–H, by 5%", "bader_charge_of_the_bound_molecule_e": -0.02, "binding_energy_eV": {"r²SCAN+rVV10": -1.62, "rev-vdW-DF2": -1.5, "optB88-vdW": -1.61, "spread": "0.12 eV (7%)"}, "vibrations": "calculated", "desorption": {"log10_prefactor_per_second_at_250_C": 19.8, "log10_rate_constant_per_second": {"r²SCAN+rVV10": [0.6, 4.3, 6.8], "rev-vdW-DF2": [2.0, 5.4, 7.7], "optB88-vdW": [0.7, 4.4, 6.8], "spread": [1.4, 1.1, 0.9]}}}, "fastest_reaction_by_r²SCAN+rVV10_at_250_C": {"equation": "OH* + BuPO₃H₂ → O₂P(OH)Bu* + H₂O", "doubts": ["Some of these results are doubtful; see the notes after them."], "sort": "condensation of its O–H with the face's O–H group", "lengths_at_its_top_Å": {"O–H, parting": 1.47, "H–O, forming": 1.05, "Ti–O, forming": 1.98}, "vibrations": "calculated and estimated", "notes_on_the_results": {"doubts": ["A constrained structure stands in for its transition state, so its rate is rough."]}}}, "HfO₂": {"cell": "1.19 nm², 105 atoms before the gas, 1×1 k-points and 540 eV", "whole_molecule": {"held_by": "1 bond between its O and the face's Hf and 2 hydrogen bonds between its H and the face's O", "shortest_distances_Å": {"its O to the face's Hf": 2.17, "its H to the face's O": 1.44}, "its_most_stretched_bond": "O–H, by 10%", "bader_charge_of_the_bound_molecule_e": -0.06, "binding_energy_eV": {"r²SCAN+rVV10": -2.2, "rev-vdW-DF2": -1.91, "optB88-vdW": -2.15, "HSE06-D3(BJ)": -2.32, "ωB97M-V": -2.15, "spread": "0.41 eV (19%)"}, "vibrations": "calculated", "desorption": {"log10_prefactor_per_second_at_250_C": 20.8, "log10_rate_constant_per_second": {"r²SCAN+rVV10": [-5.4, -0.3, 3.0], "rev-vdW-DF2": [-1.9, 2.5, 5.4], "optB88-vdW": [-4.8, 0.1, 3.4], "HSE06-D3(BJ)": [-6.8, -1.5, 2.1], "ωB97M-V": [-4.7, 0.2, 3.5], "spread": [4.9, 4.0, 3.3]}}}, "fastest_reaction_by_r²SCAN+rVV10_at_250_C": {"equation": "OH* + BuPO₃H₂ → O₂P(OH)Bu* + H₂O", "doubts": ["Some of these results are doubtful; see the notes after them."], "sort": "condensation of its O–H with the face's O–H group", "lengths_at_its_top_Å": {"O–H, parting": 1.61, "H–O, forming": 0.99, "Hf–O, forming": 2.83}, "vibrations": "calculated and estimated", "log10_prefactor_per_second_at_250_C": 12.7, "notes_on_the_results": {"doubts": ["Another proposed path, which might be lower, came to nothing in DFT.", "One of its bonds parts where no saddle was located, so its saddle is that of another stage."]}}, "other_reactions": [{"equation": "BuPO₃H₂ → PC₄H₁₀O₃* + H*", "notes_on_the_results": {"doubts": ["No barrier was found."]}}, {"equation": "BuPO₃H₂ → O₂P(OH)Bu* + H*, by O–H scission", "doubts": ["Some of these results are doubtful; see the notes after them."], "notes_on_the_results": {"doubts": ["At 250 °C its product mostly falls back.", "Another proposed path, which might be lower, came to nothing in DFT."]}}]}}, "inhibitor_layers": {"oxidised TiN": {"form": "a layer of whole BuPO₃H₂ molecules (BuPO₃H₂ → BuPO₃H₂*)", "molecules_in_the_cell": 8, "molecules_per_nm2": 4.9, "height_Å": 8.9, "hydrogen_bonds": {"the face's O–H to its O": {"for_each_molecule": 0.6, "mean_Å": 1.66}, "its O–H to the face's O": {"for_each_molecule": 1.4, "mean_Å": 1.51}}, "share_of_the_face_hidden_from_above": 1.0, "widest_opening_from_above_Å": 0.2, "widest_opening_with_one_missing_Å": 1.3, "face's_protons_left_in_the_cell": {"O–H": 5}, "energy_of_adding_the_first_eV": {"r²SCAN+rVV10": -1.58, "rev-vdW-DF2": -1.44, "optB88-vdW": -1.64, "spread": "0.20 eV (13%)"}}, "HfO₂": {"form": "a layer of PC₄H₁₀O₃ from BuPO₃H₂, held by O–Hf bonds, in place of some of the face's OH (BuPO₃H₂ + OH* → PC₄H₁₀O₃* + H₂O)", "doubts": ["Some of these results are doubtful; see the notes after them."], "molecules_in_the_cell": 4, "molecules_per_nm2": 3.3, "height_Å": 5.4, "bonds_to_the_face": {"O–Hf": {"for_each_molecule": 2.0, "mean_Å": 2.19}}, "hydrogen_bonds": {"the face's O–H to its O": {"for_each_molecule": 0.5, "mean_Å": 2.08}, "its O–H to the face's O": {"for_each_molecule": 0.5, "mean_Å": 1.73}}, "share_of_the_face_hidden_from_above": 0.93, "widest_opening_from_above_Å": 1.6, "widest_opening_with_one_missing_Å": 3.3, "face's_protons_left_in_the_cell": {"O–H": 4}, "energy_of_adding_the_first_eV": {"r²SCAN+rVV10": -2.15, "rev-vdW-DF2": -1.81, "optB88-vdW": -2.03, "HSE06-D3(BJ)": -2.25, "ωB97M-V": -2.28, "spread": "0.47 eV (22%)"}, "loss_by_heat": {"equation": "C₄H₁₀O₃P* + H* → BuPO₃H₂", "doubts": ["Some of these results are doubtful; see the notes after them."], "note": "In r²SCAN+rVV10 its top is crossed far faster than this, and the rate is set by the escape of what leaves.", "reaction_energy_with_the_by_product_in_the_gas_eV": {"r²SCAN+rVV10": 4.0, "rev-vdW-DF2": 3.52, "optB88-vdW": 3.91, "HSE06-D3(BJ)": 4.0, "ωB97M-V": 4.18, "spread": "0.66 eV (16%)"}, "vibrations": "calculated and estimated", "notes_on_the_results": {"doubts": ["Its top has no imaginary vibration among the atoms that were moved, so it's very flat, or needs more of the face to move.", "The layer is crowded, in that its weakest molecule gains up to 0.8 eV less than a lone one in r²SCAN+rVV10. Any one molecule's loss can relieve that, so a fast loss may only thin the layer."]}}, "loss_by_H₂O": {"equation": "C₄H₁₀O₃P* + H₂O → BuPO₃H₂ + OH*", "doubts": ["Some of these results are doubtful; see the notes after them."], "note": "In r²SCAN+rVV10 its top is crossed far faster than this, and the rate is set by the escape of what leaves.", "reaction_energy_with_the_by_product_adsorbed_eV": {"rev-vdW-DF2": 0.0, "optB88-vdW": -0.08, "HSE06-D3(BJ)": 0.04, "ωB97M-V": -0.06}, "reaction_energy_with_the_by_product_in_the_gas_eV": {"r²SCAN+rVV10": 2.16, "rev-vdW-DF2": 1.96, "optB88-vdW": 2.25, "HSE06-D3(BJ)": 2.34, "ωB97M-V": 2.32, "spread": "0.38 eV (18%)"}, "vibrations": "calculated", "notes_on_the_results": {"doubts": ["Its saddle is very loose, or another motion's.", "This is of H₂O's binding. The face has rearranged under the bound molecule, in that 1 of its Hf–O bonds parted. The binding includes that, and no barrier to it was searched for.", "The layer is crowded, in that its weakest molecule gains up to 0.8 eV less than a lone one in r²SCAN+rVV10. Any one molecule's loss can relieve that, so a fast loss may only thin the layer."]}}, "notes_on_the_results": {"doubts": ["A proton moved as the first molecule relaxed, so that its energy is that of PC₄H₉O₃, and not quite its equation's.", "Its first molecule's energy is -2.15 eV in r²SCAN+rVV10, where the separate calculation of its reactions on the clean face gave -1.65, at another site or in another pose or cell."]}}}, "precursor_on_a_full_layer": {"oxidised TiN": "It wasn't calculated, since this layer isn't shown to stay at any of these temperatures, by any of the methods.", "HfO₂": {"cell": "1.19 nm², with 169 atoms in the slab and its layer, 1×1 k-points and a cutoff of 540 eV", "not_searched": ["The clean face's reaction Hf(NMe₂)₄ → Hf(NMe₂)₃* + NMe₂* wasn't searched here."], "whole_molecule": {"held_by": "no bond or hydrogen bond, going by distances", "shortest_distances_Å": {"its Hf to an inhibitor's H": 3.25}, "height_of_its_Hf_above_the_undisturbed_layer's_highest_heavy_atom_Å": 2.3, "bader_charge_of_the_bound_molecule_e": 0.03, "binding_energy_eV": {"r²SCAN+rVV10": -0.78, "rev-vdW-DF2": -0.69, "optB88-vdW": -1.05, "HSE06-D3(BJ)": -0.8, "ωB97M-V": -0.87, "spread": "0.36 eV (46%)"}, "vibrations": "estimated", "desorption": {"log10_prefactor_per_second_at_250_C": 19.1, "log10_rate_constant_per_second": {"r²SCAN+rVV10": [11.1, 12.6, "at once"], "rev-vdW-DF2": [12.2, "at once", "at once"], "optB88-vdW": [7.9, 10.1, 11.5], "HSE06-D3(BJ)": [10.9, "at once"], "ωB97M-V": [10.0, 11.8, 12.9]}}}, "other_reactions": [{"equation": "Hf(NMe₂)₄ → HfC₈H₂₄N₄(H)*, with what it took from the face in brackets", "doubts": ["Some of these results are doubtful; see the notes after them."], "r²SCAN+rVV10": {"reaction_energy_eV": 0.15}, "notes_on_the_results": {"doubts": ["At 250 °C its product mostly falls back.", "Its saddle wasn't followed down to the reactants and the products.", "Its product has a HfC₈H₂₅N₄ with no bond to the face or the layer. Whether that would stay wasn't calculated."]}}]}}, "precursor_on_a_layer_with_one_molecule_missing": {"oxidised TiN": "It wasn't calculated, since this layer isn't shown to stay at any of these temperatures, by any of the methods.", "HfO₂": {"cell": "1.19 nm², with 153 atoms in the slab and its layer, 1×1 k-points and a cutoff of 540 eV", "not_searched": ["The clean face's reaction Hf(NMe₂)₄ → Hf(NMe₂)₃* + NMe₂* wasn't searched here."], "whole_molecule": {"held_by": "hydrogen bonding of its N to an inhibitor's H", "shortest_distances_Å": {"its N to an inhibitor's H": 1.78}, "height_of_its_Hf_above_the_undisturbed_layer's_highest_heavy_atom_Å": -0.7, "bader_charge_of_the_bound_molecule_e": 0.08, "binding_energy_eV": {"r²SCAN+rVV10": -1.02, "rev-vdW-DF2": -0.86, "optB88-vdW": -1.27, "HSE06-D3(BJ)": -1.09, "ωB97M-V": -1.07, "spread": "0.41 eV (40%)"}, "vibrations": "estimated", "desorption": {"log10_prefactor_per_second_at_250_C": 19.1, "log10_rate_constant_per_second": {"r²SCAN+rVV10": [6.9, 9.3, 10.8], "rev-vdW-DF2": [8.8, 10.8, 12.1], "optB88-vdW": [3.9, 6.9, 8.8], "HSE06-D3(BJ)": [6.1, 8.6, 10.3], "ωB97M-V": [6.3, 8.8, 10.4], "spread": [4.9, 3.9, 3.3]}}}, "fastest_reaction_by_r²SCAN+rVV10_at_250_C": {"equation": "O–H* + Hf(NMe₂)₄ → O–Hf(NMe₂)₃* + HNMe₂, where the product has changes beyond this equation (1 more N–H bond formed with the surface's H)", "doubts": ["Some of these results are doubtful; see the notes after them."], "sort": "exchange of its NMe₂ with the face's O–H", "lengths_at_its_top_Å": {"O–H, parting": 1.19, "H–N, forming": 1.33, "Hf–O, forming": 3.29}, "reaction_energy_with_the_by_product_in_the_gas_eV": {"r²SCAN+rVV10": -2.6, "rev-vdW-DF2": -2.26, "optB88-vdW": -2.66, "HSE06-D3(BJ)": -2.59, "ωB97M-V": -2.87, "spread": "0.61 eV (23%)"}, "vibrations": "calculated and estimated", "log10_prefactor_per_second_at_250_C": 8.6, "notes_on_the_results": {"doubts": ["Other bonds changed too, or an inhibitor was pushed up, and the energies include that."]}}, "other_reactions": [{"equation": "Hf(NMe₂)₄ → its products* (H–N formed)", "doubts": ["Some of these results are doubtful; see the notes after them."], "r²SCAN+rVV10": {"reaction_energy_eV": -1.77}, "notes_on_the_results": {"doubts": ["No barrier was found.", "At 250 °C its product mostly falls back.", "That nothing hinders its way from the gas is the learned potential's finding alone.", "Other bonds changed too, or an inhibitor was pushed up, and the energies include that."]}}]}}, "comparison": {"about": "These are calculated steps on ideal slabs, and no forecast of whether or where a film grows, even where the methods agree. A rule that we built on such steps called 22 of 50 published cases of selective deposition rightly (44%), where always saying “no selectivity” gets 25. What follows comes from the same states as the rates above. The precursor's uptake is how often an empty site gains it for at least a second. Where the bound molecule stays that long, every collision is assumed to count, less any that a calculated saddle before that state turns back. Otherwise it's the collisions times the chance of its likeliest reaction that leaves its central atom there. It has a range where a product can fall back or carry that atom off, or where the whole molecule, if it ignored its neighbours, would fill most sites but leaves within a second, as the further step that uses that state up takes a second or no time. Where r²SCAN+rVV10 has a by-product leave within that second, its calculated exit is the further step, and gives no range. By our own criterion the inhibitor stays where a lone molecule takes the layer's form within 100 s at 100 Pa, and then can't return to the gas within a second. A form that loses an H to a metal, or an acidic one to a bare metallic nitride's N or a metal's adsorbed O (whose hop to the metal is assumed), stays instead unless it's over 0.2 eV uphill in free energy, with that H adsorbed or gone as H₂ at 0.1 Pa, and always where we lack the H's energy. The layer is then taken to be complete, unless heat removes one of its molecules, or takes one over the top of a scission on a metal (other than a β hydrogen's), within a second, which may only thin it, and the precursor then has no rate. Nor has it where a form that wouldn't last crosses such a top, or loses one of two fragments other than H, sooner than it returns to the gas. Otherwise, where no form stays the surface is taken to be clean, though a few molecules may still break there, and where only another form does, whose layer wasn't calculated, the precursor has no rate. A layer is full by our own cut-off on what a further molecule gains, and a missing molecule's site is as it was before the inhibitor came. Further bonds, cross-links and reactions of a molecule's leftover ligands are left out, and only a few sorts of loss were searched. A form that has given off a by-product is assumed not to return, though on a hydroxylated oxide it might, by taking a neighbouring OH's proton.", "the_inhibitor's_fate": {"oxidised TiN": {"r²SCAN+rVV10": ["reacts too slowly to stay", "reacts too slowly to stay", "reacts too slowly to stay"], "rev-vdW-DF2": ["reacts too slowly to stay", "reacts too slowly to stay", "reacts too slowly to stay"], "optB88-vdW": ["reacts too slowly to stay", "reacts too slowly to stay", "reacts too slowly to stay"]}, "HfO₂": {"r²SCAN+rVV10": ["stays", "stays", "stays"], "rev-vdW-DF2": ["stays", "stays", "stays"], "optB88-vdW": ["stays", "stays", "stays"], "HSE06-D3(BJ)": ["stays", "stays", "stays"], "ωB97M-V": ["stays", "stays", "stays"]}}, "log10_of_the_precursor's_uptake_on_oxidised TiN_over_that_on_HfO₂": {"without the inhibitor": {"r²SCAN+rVV10": [0.0, 0.0, 0.0], "rev-vdW-DF2": [0.0, 0.0], "optB88-vdW": [0.0, 0.0, 0.0]}}, "at_250_C": {"the inhibitor": "By r²SCAN+rVV10, on oxidised TiN the inhibitor reacts too slowly to stay, and on HfO₂ it stays. On oxidised TiN that is the result of our closed, ordered layer of O, and a disordered oxide may well take the inhibitor up. On HfO₂ one more molecule would still lower the free energy, by up to 0.8 eV, so a real layer may be denser, and may block better. The film's own surface is like HfO₂, so in this model further doses of the inhibitor would fare on the film as they do there.", "without the inhibitor": "By r²SCAN+rVV10, on oxidised TiN the precursor is taken up by reacting (O–H* + Hf(NMe₂)₄ → O–Hf(NMe₂)₃* + HNMe₂, with further changes of bonds), at about 10^4 s⁻¹. On oxidised TiN DFT didn't search for a barrier on the way to that path's start, so the rate may be too high. On HfO₂ the precursor is taken up by reacting (O–H* + Hf(NMe₂)₄ → O–Hf(NMe₂)₃* + HNMe₂), at about 10^4 s⁻¹. Its calculated uptake is within tenfold on the two by all 3 methods. It's over 1 s⁻¹ on both by all 3 methods."}}}